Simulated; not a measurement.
{"material": "BaHf₀.₇₅Ge₀.₂₅O₃/PbHfO₃ on PbHfO₃(001)", "family": "junctions of perovskite oxides", "design": {"substrate": "PbHfO3", "face": "001", "first": "BaHf0.75Ge0.25O3", "second": "PbHfO3"}, "junction": "BaHf₀.₇₅Ge₀.₂₅O₃/PbHfO₃ on PbHfO₃(001)", "structure": "perovskite", "substrate": "PbHfO₃", "face": "(001)", "method": {"program": "dft", "version": "0.2.0 for most permittivities and relaxations of superlattices", "settings": "PAW at 520 eV. Each layer is relaxed in r²SCAN as a strained bulk crystal. Its band edges are those of a dielectric-dependent hybrid, which is PBE0 with its share of exact exchange set once to the inverse of the layer's electronic permittivity in r²SCAN. r²SCAN adds the shifts from a finer k-mesh and from spin–orbit coupling. The potentials at the atoms of an r²SCAN superlattice line up the two layers, whose middles are held while the interfaces relax, and the barriers are the mean of its two interfaces'."}, "check_against_measurements": {"summary": "The barrier for holes was compared with five measured junctions (Schafranek et al., 2011; Treske et al., 2015; Baniecki et al., 2017; Kim et al., 2019; Hoffmann et al., 2026), which are too few for a verdict. Two of the five are photoemission values that their authors think 0.3 and 0.4 eV too small, and two more junctions were left out since laboratories disagree. Its mean error was 0.58 eV in a value, more than the measured values' mean size of 0.34 eV, and 0.43 eV in a change between two junctions, which beats predicting no change (0.73 eV) only through one of the five. Two barriers calculated as 1.1 eV were measured as 0.16 and 0.30 eV, and one calculated as −0.54 eV as 0.15 eV. HSE06, which hadn't been chosen beforehand, did better on the same five, with 0.37 eV in a value and 0.16 eV in a change. The barrier for electrons did worse than predicting no change, with a mean error of 1.2 eV on six junctions, whose values were derived from valence offsets and gaps, or from tunnelling fits that their authors call underestimates (Kim et al., 2017 and 2019; Cho et al., 2021). Alloys and the gaps are unchecked.", "properties": {"barrier for holes": {"bar": "missed, with too few cases, an error in a change of 0.43 eV, against a bar of 0.35 and 0.73 for predicting no change, and an error in a value of 0.58 eV, against a bar of 0.17", "least_change_taken_as_resolved": "0.75 eV"}}, "failed": {"barrier for electrons": "an error in a change of 0.83 eV, against a bar of 0.13 and 0.27 for predicting no change"}}, "warnings": "An alloy is one small ordered cell, the interfaces are undoped, and the atoms don't vibrate. Whether a layer could be grown, or would relax its strain, separate or take another structure, is untested. Each bulk layer keeps a centre of inversion, so a ferroelectric is calculated unpolarised. The superlattice's free planes can polarise. In five junctions with a titanate, barring their moves in the plane changed the r²SCAN line-up by up to 0.05 eV. Relaxed in the DFT code's r²SCAN, eleven alloys' lattice constants lay from 0.1% below to 0.8% above the interpolated ones, so an alloy's strains can be out by that much. Two B cations in equal amounts are in rock-salt order, whose gap may be far from a random alloy's. The layers share an AO plane at one interface and a BO₂ plane at the other, and the barriers are the mean of the two. Those planes leave no charge even where the cations' valences differ, so any electron gas is left out.", "definitions": "The barrier for electrons is the second layer's conduction edge less the first's, and that for holes is the first's valence edge less the second's. Of the four methods, the last is the result, and the only one that the check against measurements speaks of. The substrate only sets the lattice in the plane. Strain is positive under tension, against a lattice that in an alloy is interpolated linearly between calculated ones.", "barriers_from_the_first_layer_into_the_second_eV": {"r²SCAN": {"electrons": -0.612, "holes": -0.54}, "HSE06": {"electrons": -0.787, "holes": -0.86}, "dielectric-dependent hybrid": {"electrons": -0.916, "holes": -1.102}, "that hybrid with spin–orbit coupling": {"electrons": -1.281, "holes": -1.088}}, "calculated_alignment": "straddling (type I)", "layers": [{"material": "BaHf₀.₇₅Ge₀.₂₅O₃", "is_an_ordered_model_of_an_alloy": true, "strains_along_the_cell_vectors_in_the_plane_percent": [-0.03, -0.03], "principal_strains_in_the_plane_percent": [-0.03, -0.03], "strain_along_the_growth_percent": -0.11, "mean_bonds_A": {"Hf–O": 2.084, "Ge–O": 1.969}, "mean_B_O_B_angles_degrees": {"in the plane": 179.8, "across the plane": 180.0}, "electronic_permittivity_r2scan": 4.38, "share_of_exact_exchange": 0.228, "orbitals_of_the_edges_r2scan": {"valence": {"O 2p": 0.998}, "conduction": {"O 2s": 0.193, "O 2p": 0.172, "Hf 6s": 0.102, "Hf 5d": 0.122, "Ge 4s": 0.368, "Ba 5s": 0.01, "Ba 6s": 0.031}}, "gap_eV": {"r²SCAN": 4.275, "HSE06": 5.342, "dielectric-dependent hybrid": 5.861, "that hybrid with spin–orbit coupling": 5.854}, "structure_before_relaxing_A": {"symbols": ["O", "O", "O", "O", "O", "O", "O", "O", "O", "O", "O", "O", "Hf", "Hf", "Hf", "Ge", "Ba", "Ba", "Ba", "Ba"], "cell": [[5.814, 0.0, 0.0], [0.0, 5.814, 0.0], [0.0, 0.0, 8.226698]], "positions": [[1.30815, 1.59885, -0.205669], [4.21515, 1.30815, 0.205669], [1.59885, 4.50585, -0.205669], [4.50585, 4.21515, 0.205669], [0.290698, 0.0, 2.056674], [2.616302, 2.907, 2.056674], [1.30815, 1.59885, 4.319018], [4.21515, 1.30815, 3.90768], [1.59885, 4.50585, 4.319018], [4.50585, 4.21515, 3.90768], [-0.290698, 0.0, 6.170023], [3.197698, 2.907, 6.170023], [0.0, 0.0, 0.0], [2.907, 2.907, 0.0], [0.0, 0.0, 4.113349], [2.907, 2.907, 4.113349], [2.907, 0.0, 2.056674], [0.0, 2.907, 2.056674], [2.907, 0.0, 6.170023], [0.0, 2.907, 6.170023]]}, "structure_after_relaxing_A": {"symbols": ["O", "O", "O", "O", "O", "O", "O", "O", "O", "O", "O", "O", "Hf", "Hf", "Hf", "Ge", "Ba", "Ba", "Ba", "Ba"], "cell": [[5.814, 0.0, 0.0], [0.0, 5.814, 0.0], [-8e-05, 8.5e-05, 8.216114]], "positions": [[1.453371, 1.460461, 8.215779], [4.353628, 1.453463, 0.000182], [1.460291, 4.360622, 8.215932], [4.360548, 4.353624, 0.000335], [0.000448, -2.7e-05, 2.06941], [2.906604, 2.907029, 2.160937], [1.507683, 1.506967, 4.108336], [4.307015, 1.507756, 4.107905], [1.506905, 4.306329, 4.108209], [4.306237, 4.307118, 4.107778], [5.813472, 0.000112, 6.146704], [2.907315, 2.907056, 6.055177], [-0.0, 0.0, 0.0], [2.907, 2.907, 0.0], [-4e-05, 4.3e-05, 4.108057], [2.90696, 2.907043, 4.108057], [2.906914, 2e-05, 2.100297], [2.8e-05, 2.907045, 2.10031], [2.907005, 6.5e-05, 6.115817], [-0.000108, 2.907041, 6.115804]]}}, {"material": "PbHfO₃", "is_an_ordered_model_of_an_alloy": false, "strains_along_the_cell_vectors_in_the_plane_percent": [0.0, 0.0], "principal_strains_in_the_plane_percent": [0.0, 0.0], "strain_along_the_growth_percent": -0.1, "mean_bonds_A": {"Hf–O": 2.089}, "mean_B_O_B_angles_degrees": {"in the plane": 159.4, "across the plane": 159.1}, "electronic_permittivity_r2scan": 5.77, "share_of_exact_exchange": 0.173, "orbitals_of_the_edges_r2scan": {"valence": {"O 2p": 0.765, "Pb 6s": 0.226}, "conduction": {"O 2s": 0.151, "O 2p": 0.065, "Hf 5s": 0.009, "Hf 6s": 0.007, "Hf 5d": 0.074, "Pb 6p": 0.692}}, "gap_eV": {"r²SCAN": 3.124, "HSE06": 3.696, "dielectric-dependent hybrid": 3.843, "that hybrid with spin–orbit coupling": 3.484}, "structure_before_relaxing_A": {"symbols": ["O", "O", "O", "O", "O", "O", "O", "O", "O", "O", "O", "O", "Hf", "Hf", "Hf", "Hf", "Pb", "Pb", "Pb", "Pb"], "cell": [[5.814, 0.0, 0.0], [0.0, 5.814, 0.0], [0.0, 0.0, 8.222]], "positions": [[1.30815, 1.59885, -0.205556], [4.21515, 1.30815, 0.205556], [1.59885, 4.50585, -0.205556], [4.50585, 4.21515, 0.205556], [0.290692, 0.0, 2.0555], [2.616308, 2.907, 2.0555], [1.30815, 1.59885, 4.316556], [4.21515, 1.30815, 3.905444], [1.59885, 4.50585, 4.316556], [4.50585, 4.21515, 3.905444], [-0.290692, 0.0, 6.1665], [3.197692, 2.907, 6.1665], [0.0, 0.0, 0.0], [2.907, 2.907, 0.0], [0.0, 0.0, 4.111], [2.907, 2.907, 4.111], [2.907, 0.0, 2.0555], [0.0, 2.907, 2.0555], [2.907, 0.0, 6.1665], [0.0, 2.907, 6.1665]]}, "structure_after_relaxing_A": {"symbols": ["O", "O", "O", "O", "O", "O", "O", "O", "O", "O", "O", "O", "Hf", "Hf", "Hf", "Hf", "Pb", "Pb", "Pb", "Pb"], "cell": [[5.814, 0.0, 0.0], [0.0, 5.814, 0.0], [0.0, 0.0, 8.213996]], "positions": [[1.283316, 1.622323, 7.927614], [4.190316, 1.284677, 0.286381], [1.623684, 4.529323, 7.927614], [4.530684, 4.191677, 0.286381], [0.377226, 0.03562, 2.053499], [2.529774, 2.94262, 2.053499], [1.283316, 1.622323, 4.393379], [4.190316, 1.284677, 3.820616], [1.623684, 4.529323, 4.393379], [4.530684, 4.191677, 3.820616], [5.436774, -0.03562, 6.160497], [3.284226, 2.87138, 6.160497], [0.0, -0.0, 0.0], [2.907, 2.907, 0.0], [0.0, -0.0, 4.106998], [2.907, 2.907, 4.106998], [2.946276, -0.061024, 2.053499], [-0.039276, 2.845976, 2.053499], [2.867724, 0.061024, 6.160497], [0.039276, 2.968024, 6.160497]]}}], "superlattice": {"thicknesses_A": {"BaHf₀.₇₅Ge₀.₂₅O₃": 22.6, "PbHfO₃": 26.7}, "atoms_held": [1, 3, 6, 8, 11, 14, 17, 20, 23, 26, 29, 31, 34, 36, 39, 42, 45, 48, 51, 53, 56, 59, 63, 66, 70, 73, 76, 79, 82, 85, 89, 92, 95, 98, 102, 105, 108, 111, 115, 118], "structure_before_relaxing_A": {"symbols": ["O", "O", "O", "O", "O", "O", "O", "O", "O", "O", "O", "O", "O", "O", "O", "O", "O", "O", "O", "O", "O", "O", "O", "O", "O", "O", "O", "O", "O", "O", "O", "O", "O", "Hf", "Hf", "Hf", "Hf", "Hf", "Hf", "Hf", "Hf", "Ge", "Ge", "Ge", "Ba", "Ba", "Ba", "Ba", "Ba", "Ba", "Ba", "Ba", "Ba", "Ba", "Ba", "O", "O", "O", "O", "O", "O", "O", "O", "O", "O", "O", "O", "O", "O", "O", "O", "O", "O", "O", "O", "O", "O", "O", "O", "O", "O", "O", "O", "O", "O", "O", "O", "O", "O", "O", "O", "O", "O", "O", "Hf", "Hf", "Hf", "Hf", "Hf", "Hf", "Hf", "Hf", "Hf", "Hf", "Hf", "Hf", "Hf", "Pb", "Pb", "Pb", "Pb", "Pb", "Pb", "Pb", "Pb", "Pb", "Pb", "Pb", "Pb", "Pb"], "cell": [[5.814, 0.0, 0.0], [0.0, 5.814, 0.0], [-0.00022, 0.000234, 49.2898]], "positions": [[1.453231, 1.46061, 49.289466], [1.453371, 1.460461, 8.215779], [1.453291, 1.460546, 16.431893], [4.353548, 1.453548, 8.216296], [4.353468, 1.453633, 16.43241], [1.460151, 4.360771, 49.289618], [1.460291, 4.360622, 8.215932], [1.460211, 4.360707, 16.432046], [4.360468, 4.353709, 8.216449], [4.360388, 4.353794, 16.432563], [0.000448, 5.813973, 2.06941], [0.000368, 5.8e-05, 10.285524], [0.000288, 0.000143, 18.501638], [2.906604, 2.907029, 2.160937], [2.906524, 2.907114, 10.377051], [2.906444, 2.907199, 18.593165], [1.507683, 1.506967, 4.108336], [1.507603, 1.507052, 12.32445], [1.507523, 1.507137, 20.540564], [4.307015, 1.507756, 4.107905], [4.306935, 1.507841, 12.324019], [4.306855, 1.507926, 20.540133], [1.506905, 4.306329, 4.108209], [1.506825, 4.306414, 12.324323], [1.506745, 4.306499, 20.540437], [4.306237, 4.307118, 4.107778], [4.306157, 4.307203, 12.323892], [4.306077, 4.307288, 20.540006], [5.813472, 0.000112, 6.146704], [5.813392, 0.000197, 14.362818], [2.907315, 2.907056, 6.055177], [2.907235, 2.907141, 14.271291], [2.907155, 2.907226, 22.487405], [0.0, -0.0, -0.0], [5.81392, 8.5e-05, 8.216114], [5.81384, 0.00017, 16.432228], [2.90692, 2.907085, 8.216114], [2.90684, 2.90717, 16.432228], [5.81396, 4.3e-05, 4.108057], [5.81388, 0.000128, 12.324171], [5.8138, 0.000213, 20.540285], [2.90696, 2.907043, 4.108057], [2.90688, 2.907128, 12.324171], [2.9068, 2.907213, 20.540285], [2.906914, 2e-05, 2.100297], [2.906834, 0.000105, 10.316411], [2.906754, 0.00019, 18.532525], [2.8e-05, 2.907045, 2.10031], [5.813948, 2.90713, 10.316424], [5.813868, 2.907215, 18.532538], [2.907005, 6.5e-05, 6.115817], [2.906925, 0.00015, 14.331931], [5.813892, 2.907041, 6.115804], [5.813812, 2.907126, 14.331918], [5.813732, 2.907211, 22.548032], [1.283096, 1.622557, 24.361431], [1.283096, 1.622557, 32.575427], [1.283096, 1.622557, 40.789423], [4.190096, 1.284911, 24.934194], [4.190096, 1.284911, 33.14819], [4.190096, 1.284911, 41.362186], [4.190316, 1.284677, 0.286381], [1.623464, 4.529557, 24.361431], [1.623464, 4.529557, 32.575427], [1.623464, 4.529557, 40.789423], [4.530464, 4.191911, 24.934194], [4.530464, 4.191911, 33.14819], [4.530464, 4.191911, 41.362186], [4.530684, 4.191677, 0.286381], [0.377006, 0.035854, 26.701312], [0.377006, 0.035854, 34.915308], [0.377006, 0.035854, 43.129304], [2.529554, 2.942854, 26.701312], [2.529554, 2.942854, 34.915308], [2.529554, 2.942854, 43.129304], [1.283096, 1.622557, 29.041192], [1.283096, 1.622557, 37.255188], [1.283096, 1.622557, 45.469184], [4.190096, 1.284911, 28.468429], [4.190096, 1.284911, 36.682425], [4.190096, 1.284911, 44.896421], [1.623464, 4.529557, 29.041192], [1.623464, 4.529557, 37.255188], [1.623464, 4.529557, 45.469184], [4.530464, 4.191911, 28.468429], [4.530464, 4.191911, 36.682425], [4.530464, 4.191911, 44.896421], [5.436554, 5.778614, 22.594314], [5.436554, 5.778614, 30.80831], [5.436554, 5.778614, 39.022306], [5.436554, 5.778614, 47.236302], [3.284006, 2.871614, 30.80831], [3.284006, 2.871614, 39.022306], [3.284006, 2.871614, 47.236302], [5.81378, 0.000234, 24.647813], [5.81378, 0.000234, 32.861809], [5.81378, 0.000234, 41.075805], [2.90678, 2.907234, 24.647813], [2.90678, 2.907234, 32.861809], [2.90678, 2.907234, 41.075805], [2.907, 2.907, 0.0], [5.81378, 0.000234, 28.754811], [5.81378, 0.000234, 36.968807], [5.81378, 0.000234, 45.182803], [2.90678, 2.907234, 28.754811], [2.90678, 2.907234, 36.968807], [2.90678, 2.907234, 45.182803], [2.946056, 5.75321, 26.701312], [2.946056, 5.75321, 34.915308], [2.946056, 5.75321, 43.129304], [5.774504, 2.84621, 26.701312], [5.774504, 2.84621, 34.915308], [5.774504, 2.84621, 43.129304], [2.867504, 0.061258, 22.594314], [2.867504, 0.061258, 30.80831], [2.867504, 0.061258, 39.022306], [2.867504, 0.061258, 47.236302], [0.039056, 2.968258, 30.80831], [0.039056, 2.968258, 39.022306], [0.039056, 2.968258, 47.236302]]}, "structure_after_relaxing_A": {"symbols": ["O", "O", "O", "O", "O", "O", "O", "O", "O", "O", "O", "O", "O", "O", "O", "O", "O", "O", "O", "O", "O", "O", "O", "O", "O", "O", "O", "O", "O", "O", "O", "O", "O", "Hf", "Hf", "Hf", "Hf", "Hf", "Hf", "Hf", "Hf", "Ge", "Ge", "Ge", "Ba", "Ba", "Ba", "Ba", "Ba", "Ba", "Ba", "Ba", "Ba", "Ba", "Ba", "O", "O", "O", "O", "O", "O", "O", "O", "O", "O", "O", "O", "O", "O", "O", "O", "O", "O", "O", "O", "O", "O", "O", "O", "O", "O", "O", "O", "O", "O", "O", "O", "O", "O", "O", "O", "O", "O", "O", "Hf", "Hf", "Hf", "Hf", "Hf", "Hf", "Hf", "Hf", "Hf", "Hf", "Hf", "Hf", "Hf", "Pb", "Pb", "Pb", "Pb", "Pb", "Pb", "Pb", "Pb", "Pb", "Pb", "Pb", "Pb", "Pb"], "cell": [[5.814, 0.0, 0.0], [0.0, 5.814, 0.0], [-0.00022, 0.000234, 49.2898]], "positions": [[1.373309, 1.565892, 49.250619], [1.453371, 1.460461, 8.215779], [1.456212, 1.462145, 16.423588], [4.353548, 1.453548, 8.216296], [4.359049, 1.464859, 16.442356], [1.591343, 4.502738, 49.225219], [1.460291, 4.360622, 8.215932], [1.456294, 4.362009, 16.42552], [4.360468, 4.353709, 8.216449], [4.355441, 4.362899, 16.437832], [0.069677, 5.822692, 2.072381], [0.000368, 5.8e-05, 10.285524], [0.03041, 0.00432, 18.505093], [2.85588, 2.91674, 2.1977], [2.906524, 2.907114, 10.377051], [2.886929, 2.917491, 18.5875], [1.514558, 1.505319, 4.145993], [1.507603, 1.507052, 12.32445], [1.510553, 1.536445, 20.542511], [4.312762, 1.516646, 4.103436], [4.306935, 1.507841, 12.324019], [4.320913, 1.541527, 20.500195], [1.501427, 4.306085, 4.144709], [1.506825, 4.306414, 12.324323], [1.532075, 4.343391, 20.575173], [4.302335, 4.31791, 4.10725], [4.306157, 4.307203, 12.323892], [4.317098, 4.327828, 20.491338], [5.80557, 0.003628, 6.151967], [5.813392, 0.000197, 14.362818], [2.920049, 2.909848, 6.065393], [2.907235, 2.907141, 14.271291], [2.963596, 3.011985, 22.440021], [-0.017706, 0.039317, -0.008557], [5.81392, 8.5e-05, 8.216114], [5.811753, 0.005414, 16.43373], [2.90692, 2.907085, 8.216114], [2.90469, 2.911108, 16.422804], [5.819941, 0.004063, 4.112368], [5.81388, 0.000128, 12.324171], [5.750667, 0.025283, 20.547411], [2.897731, 2.910183, 4.130299], [2.90688, 2.907128, 12.324171], [2.904786, 2.880745, 20.517366], [2.90961, -0.001158, 2.122643], [2.906834, 0.000105, 10.316411], [2.882654, 0.002797, 18.534185], [-0.006373, 2.912922, 2.129913], [5.813948, 2.90713, 10.316424], [5.816469, 2.922912, 18.519547], [2.909644, 0.001945, 6.122214], [2.906925, 0.00015, 14.331931], [5.811248, 2.909343, 6.123042], [5.813812, 2.907126, 14.331918], [5.798381, 2.894434, 22.529142], [1.3135, 1.605799, 24.569413], [1.283096, 1.622557, 32.575427], [1.305374, 1.608561, 40.817873], [4.26858, 1.335504, 24.711717], [4.190096, 1.284911, 33.14819], [4.214721, 1.304017, 41.335606], [4.288748, 1.398176, 0.107049], [1.69534, 4.555434, 24.453269], [1.623464, 4.529557, 32.575427], [1.643024, 4.53989, 40.799621], [4.5708, 4.164523, 24.743794], [4.530464, 4.191911, 33.14819], [4.55143, 4.179709, 41.31769], [4.481098, 4.267497, 0.15629], [0.340057, -0.195521, 26.69658], [0.377006, 0.035854, 34.915308], [0.352504, -0.131186, 43.12549], [2.714372, 3.09126, 26.664655], [2.529554, 2.942854, 34.915308], [2.626138, 3.07159, 43.138967], [1.305746, 1.614458, 28.952193], [1.283096, 1.622557, 37.255188], [1.253757, 1.654007, 45.373001], [4.221125, 1.287934, 28.512575], [4.190096, 1.284911, 36.682425], [4.168251, 1.256169, 45.032846], [1.69273, 4.56234, 28.98237], [1.623464, 4.529557, 37.255188], [1.732956, 4.619343, 45.364625], [4.607066, 4.133943, 28.541542], [4.530464, 4.191911, 36.682425], [4.620372, 4.110511, 44.997127], [5.853222, 5.788277, 22.579327], [5.495442, 5.695023, 30.800396], [5.436554, 5.778614, 39.022306], [5.629694, 5.613695, 47.220419], [3.283575, 2.955223, 30.802683], [3.284006, 2.871614, 39.022306], [3.180604, 3.093726, 47.261092], [5.805186, 0.008009, 24.648911], [5.81378, 0.000234, 32.861809], [5.791397, 0.021558, 41.061376], [2.892581, 2.843521, 24.592948], [2.90678, 2.907234, 32.861809], [2.91568, 2.889149, 41.060906], [2.908895, 2.905773, 0.064586], [5.789958, 0.024239, 28.75633], [5.81378, 0.000234, 36.968807], [5.805156, 0.038309, 45.169984], [2.921041, 2.871549, 28.750949], [2.90678, 2.907234, 36.968807], [2.870061, 2.858407, 45.19108], [2.768642, 5.577027, 26.624408], [2.946056, 5.75321, 34.915308], [2.812528, 5.609884, 43.155646], [5.710252, 3.003511, 26.671649], [5.774504, 2.84621, 34.915308], [5.729286, 2.996286, 43.127807], [2.725842, -0.262136, 22.452602], [2.825847, -0.029465, 30.788529], [2.867504, 0.061258, 39.022306], [2.811806, -0.170298, 47.27381], [-0.017202, 3.036778, 30.771503], [0.039056, 2.968258, 39.022306], [-0.175371, 3.104204, 47.265184]]}}, "run_times": ["r²SCAN relaxation of a strained layer in the DFT code, 4 runs (20 atoms): 59 to 100 s each on 16 vCPUs (AMD EPYC).", "r²SCAN bands and permittivity of a strained layer in the DFT code, 2 runs (20 atoms): 128 to 266 s each on 16 vCPUs (Intel Xeon).", "r²SCAN, HSE06, dielectric-dependent hybrid and spin–orbit levels of a strained layer in the DFT code, 2 runs (20 atoms): 195 to 770 s each on 16 vCPUs (AMD EPYC, Intel Xeon).", "r²SCAN relaxation of the superlattice (120 atoms): 813 s on 16 vCPUs (Intel Xeon)."]}